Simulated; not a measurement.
{"formula": "Sr2Pt3ZnAs4", "space_group": "P-4m2", "property": "plasma frequency and Fermi velocity", "method": {"name": "r²SCAN", "program": "The DFT code and BoltzTraP2 26.3.1", "known_error": "In our tests on 28 metals, its plasma frequencies missed the measured ones by 13% in the median and were mostly too high, most of all in the magnets Fe and FeSn, at 1.7 and 2.6 times the measured."}, "notes": ["BoltzTraP2 interpolated the bands from 252 irreducible k-points. The sums over the Fermi surface are at 300 K, without spin–orbit coupling. The plasma frequency is Drude's, unscreened. All electrons are taken to have one mean free path λ, which isn't calculated. Correlations that make electrons heavier are left out."], "structure": {"cell": {"a": 4.443, "c": 10.194}, "sites": [["Sr", "2g", 0, 0.5, 0.2551], ["Pt", "1a", 0, 0, 0], ["Pt", "2g", 0, 0.5, 0.6173], ["Zn", "1b", 0.5, 0.5, 0], ["As", "1c", 0.5, 0.5, 0.5], ["As", "1d", 0, 0, 0.5], ["As", "2g", 0, 0.5, 0.8638]], "relaxed_in": "r²SCAN", "starting_structure": "a calculated one from the Alexandria database"}, "values": {"plasma_frequency_eV": 3.95, "rms_fermi_velocity_1e5_m_per_s": 7.19, "resistivity_times_mean_free_path_1e-16_ohm_m2": 23.8, "lowest_plasma_frequency_eV": 2.26, "highest_plasma_frequency_eV": 4.57, "resistivity_times_mean_free_path_along_best_axis_1e-16_ohm_m2": 18.2, "resistivity_times_mean_free_path_along_worst_axis_1e-16_ohm_m2": 63.6}, "ground_state": {"method": "r²SCAN", "program": "dft", "energy_above_hull_meV_per_atom": 106, "magnetic_order": "none"}, "notes_on_the_results": {"notes": ["The plasma frequency is 4.57 eV in the ab plane and 2.26 along c, with a root mean square of 3.95. On their own k-mesh, these sums have 0.23 states per eV and atom at the Fermi level.", "The resistivity times λ is 18.2 × 10⁻¹⁶ Ω m² in the ab plane and 63.6 along c, with a harmonic mean of 23.8."]}, "run_times": {"this_property": ["r²SCAN single point with band energies (10 atoms, 256 k-points, bands at 50 k-points): 24 s on 4 vCPUs (AMD EPYC).", "r²SCAN single point with band energies, 4 runs (10 atoms, 256 k-points): from 16 s (bands at 115 k-points) to 37 s (bands at 320 k-points) on 16 vCPUs (AMD EPYC), summing to 1.8 min.", "BoltzTraP2, band interpolation and Boltzmann transport, 3 runs (10 atoms): from 5 s (5 bands, 115 irreducible k-points) to 7 s (4 bands, 50 irreducible k-points) on 4 vCPUs (AMD EPYC), summing to 18 s.", "Together these used 31 vCPU-minutes."]}}